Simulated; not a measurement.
{"formula": "Cs3HIF", "space_group": "P2_1/m", "property": "relaxed structure and formation energy", "method": {"name": "r²SCAN+rVV10", "program": "dft"}, "notes": ["DFT took every step of the relaxation. No distortion of lower symmetry was looked for, except any that an order of spins or orbitals brings, so the crystal may be unstable against one.", "The values with spin–orbit coupling rest on a further run, with no atom moved. All the others leave it out.", "The hull is built from a list of measured and predicted phases of these elements, in the same method. Most of those were relaxed by a learned potential and then loosely by DFT, which in a few left the potential's cell as it was.", "A label such as Cs1 counts that element's sites, in the structure's order.", "The formation energy is relative to bcc Cs, H₂ molecules, solid I₂ and F₂ molecules.", "Our list of phases has no other structure of this formula, so none was compared.", "The gap in r²SCAN+rVV10 is typically 20 to 30% too narrow, by our tests."], "values": {"formation_energy_eV_per_atom": -1.636, "energy_above_hull_meV_per_atom": 38, "cohesive_energy_eV_per_atom": 2.8, "band_gap_eV": 3.49, "gap_is_direct": false, "least_direct_gap_eV": 3.56, "density_g_per_cm3": 4.02, "volume_Å3_per_atom": 37.58, "magnetic_order": "none", "formation_energy_with_spin_orbit_eV_per_atom": -1.632, "band_gap_with_spin_orbit_eV": 3.48, "least_direct_gap_with_spin_orbit_eV": 3.56, "dimensions_of_bonding": 3, "is_polar": false, "nearest_neighbours_Å": {"Cs–F": 2.74, "Cs–H": 3.01, "Cs–I": 3.83}, "neighbours": {"Cs1": "1 F at 2.92 Å, 3 H (1 at 3.01 and 2 at 3.22 Å), 1 Cs at 3.80 Å and 2 I at 3.83 Å", "Cs2": "1 F at 2.74 Å, 2 H at 3.22 Å, 1 Cs at 3.80 Å and 3 I (2 at 3.91 and 1 at 4.01 Å)", "Cs3": "3 F (2 at 2.84 and 1 at 2.89 Å), 1 H at 3.32 Å, 5 Cs (2 at 3.98, 2 at 4.12 and 1 at 4.26 Å) and 3 I (2 at 3.99 and 1 at 4.53 Å) [1 more I at 4.99 Å]", "H": "6 Cs (1 at 3.01, 4 at 3.22 and 1 at 3.32 Å)", "I": "8 Cs (7 at 3.83 to 4.01 and 1 at 4.53 Å)", "F": "5 Cs at 2.74 to 2.92 Å"}, "lowest_mixture_of_other_formulas": [{"formula": "CsF", "space_group": "Fm-3m", "share_of_atoms": 0.333, "formation_energy_eV_per_atom": -2.919, "structure_is_from": "the Materials Project"}, {"formula": "CsH", "space_group": "Pm-3m", "share_of_atoms": 0.333, "formation_energy_eV_per_atom": -0.3, "structure_is_from": "the Materials Project"}, {"formula": "CsI", "space_group": "Pm-3m", "share_of_atoms": 0.333, "formation_energy_eV_per_atom": -1.802, "structure_is_from": "the Materials Project"}], "energy_above_that_mixture_meV_per_atom": 38, "lower_form_from_a_second_start": {"space_group": "P2_1/m", "cell": {"a": 8.609, "b": 5.337, "c": 10.853, "beta": 118.3}, "sites": [["Cs", "2e", -0.0422, 0.25, 0.1896], ["Cs", "2e", 0.3252, 0.25, 0.1066], ["Cs", "2e", 0.6994, 0.25, 0.5499], ["H", "2e", 0.904, 0.25, 0.8873], ["I", "2e", 0.2998, 0.25, 0.7275], ["F", "2e", 0.3269, 0.25, 0.3624]]}}, "structure": {"cell": {"a": 8.912, "b": 5.141, "c": 10.702, "beta": 113.12}, "sites": [["Cs", "2e", 0.0079, 0.25, 0.1869], ["Cs", "2e", 0.3978, 0.25, 0.1226], ["Cs", "2e", 0.6949, 0.25, 0.5466], ["H", "2e", 0.8221, 0.25, 0.8831], ["I", "2e", 0.2476, 0.25, 0.7169], ["F", "2e", 0.355, 0.25, 0.3628]], "relaxed_in": "r²SCAN+rVV10", "before_relaxation": {"source": "a calculated one from the Alexandria database", "space_group": "P2_1/m", "cell": {"a": 9.466, "b": 5.078, "c": 11.287, "beta": 112.69}, "sites": [["Cs", "2e", 0.0062, 0.25, 0.1761], ["Cs", "2e", 0.3952, 0.25, 0.1343], ["Cs", "2e", 0.6914, 0.25, 0.533], ["H", "2e", 0.8274, 0.25, 0.8863], ["I", "2e", 0.2563, 0.25, 0.7408], ["F", "2e", 0.3566, 0.25, 0.3695]]}}, "notes_on_the_results": {"notes": ["Started from a learned potential's guess instead, DFT relaxes the crystal into another form, with space group P2_1/m and 36.59 Å³ per atom, which is 4 meV per atom lower.", "Neighbours in that form: Cs1 has 1 F at 2.82 Å, 3 H (1 at 3.09 and 2 at 3.19 Å), 1 Cs at 3.68 Å and 2 I at 3.84 Å. Cs2 has 1 F at 2.77 Å, 3 H (1 at 3.26 and 2 at 3.34 Å), 3 Cs (1 at 3.68 and 2 at 4.00 Å) and 3 I (2 at 3.91 and 1 at 4.01 Å). Cs3 has 3 F (1 at 2.87 and 2 at 2.88 Å), 1 H at 3.22 Å, 5 Cs (2 at 3.99, 2 at 4.07 and 1 at 4.34 Å) and 4 I (2 at 4.03, 1 at 4.58 and 1 at 4.67 Å) [2 more Cs at 4.67 Å]. H has 7 Cs at 3.09 to 3.34 Å. I has 9 Cs (7 at 3.84 to 4.03 and 2 at 4.58 to 4.67 Å). F has 5 Cs at 2.77 to 2.88 Å.", "The other values and the later notes are of the crystal, and not of that form.", "The CsH in the mixture lies 7 meV per atom below a measured form, which is in space group Fm-3m (COD 9008622).", "No moments survive from a start with parallel spins.", "The band gap is indirect, from a point near k = (0, 0.33, 0.5) to a point near k = (0.23, 0, −0.2). The least direct gap lies at a point near k = (0.23, 0, −0.2). Here k is in the reciprocal axes of the conventional cell."], "on_the_method": {"known_error": "On compounds with a large volume per atom in our tests, it missed measured formation enthalpies by 0.06 eV per atom and volumes by 1.7% on average. Its competing phases and elements may have used any of our builds. Put on one zero, their energies agreed within 0.13 meV per atom in nine of ten, but about one magnetic run in fifty ended in another state."}}, "run_times": {"relaxation_and_ground_state": ["The learned potential PET-MAD, first guess at the structure, which DFT may not use (12 atoms): 13 s on 4 vCPUs (Intel Xeon).", "r²SCAN+rVV10 single point, 3 runs (12 atoms): from 10 s (12 k-points) to 30 s (24 k-points, spin-polarised) on 4 vCPUs (Intel Xeon), summing to 67 s.", "r²SCAN+rVV10 relaxation, 5 runs (12 atoms): from 6 s (24 k-points, 2 steps) to 17 s (24 k-points, 5 steps) on 16 vCPUs (Intel Xeon), summing to 65 s.", "r²SCAN+rVV10 relaxation, 2 runs (12 atoms, 12 k-points): 13 s (2 steps) and 28 s (5 steps) on 4 vCPUs (Intel Xeon).", "r²SCAN+rVV10 single point with band energies, 2 runs (12 atoms, 24 k-points): 6 s (bands at 44 k-points) and 16 s (bands at 59 k-points) on 16 vCPUs.", "r²SCAN+rVV10 single point with band energies (12 atoms, 24 k-points, bands at 10 k-points): 20 s on 4 vCPUs (Intel Xeon).", "r²SCAN+rVV10+SOC single point with band energies (12 atoms, 12 k-points, bands at 14 k-points): 10 s on 16 vCPUs (Intel Xeon).", "Together these used 35 vCPU-minutes."]}}